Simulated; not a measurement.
{"reaction": "[In(H₂O)₆]³⁺ + C₂H₃O₃⁻ ⇌ [In(C₂H₃O₃)(H₂O)₄]²⁺ + 2 H₂O", "what": "Binding of C₂H₃O₃⁻, to give In(III) with 1 × glycolate, at a net charge of +2", "ligand": {"name": "glycolate", "as_a_neutral_molecule": "C₂H₄O₃", "SMILES_without_its_movable_protons,_and_with_its_donors_numbered": "[O-:1]CC([O-:2])=[O:3]"}, "about": "An equilibrium in water at 25 °C and infinite dilution, of the sort that decides what wet etches, cleans and polishes dissolve and keep in solution. A complex here has one central atom, and is given in its lowest form found, with whatever number of bound waters that has. Ions and ligands are crossed to fill series, so many of these species would really precipitate, polymerise or react further, or form too slowly to be seen, and none of that is considered.", "series": ["Binding of C₂H₃O₃⁻, to give M(III) with 1 × glycolate, at a net charge of +2", "Binding of L, with a charge of −1, to give In(III) with 1 × L, at a net charge of +2", "Binding of C₂H₃O₃⁻, to give In(III) with n × glycolate, at a net charge of +3 − n"], "method": {"solvent": "There are two models of the water, both inside a continuum. The fuller one gives each solute 12 explicit outer waters, beyond any that are bound to its centre. The other has no outer waters. The continuum has no hydrogen bonds, and hydrates small or highly charged ions too weakly, so without outer waters a reaction that neutralises charge is often too favourable by many powers of ten.", "structures": "The learned potential OrbMol-v2, with a cheap continuum and corrections from DFT, searched the number of bound waters, the donors, the protons' places, the shape and the conformation. The lowest forms were then relaxed in B3LYP-D4 by PySCF, in C-PCM water with SMD's radii, with def2-SVP on H to F, def2-TZVP on heavier atoms (less the main groups' f functions), and diffuse functions on N, chalcogens and halogens. They were ranked by their free energy in ωB97M-V, the main method, less 8 kJ/mol for each bound water, which is our estimate of its gain from outer waters. The lowest was given outer waters, as were any close second and any likely form with one or two more bound waters, which may last only among outer ones. The lowest of those was then taken, by that method and the potential's vibrations, or by DFT's own where those were in doubt. It's used in every method. The model with no outer waters uses the form from which that cluster was begun, which needn't be its own lowest. Except under its clusters, a species is described below as it is with no outer waters.", "outer_waters": "The learned potential searched about 250 arrangements of the outer waters on that form, and B3LYP-D4 relaxed the whole of the likeliest cluster in which the solute keeps its protons and ligands. Its vibrations are from one-sided differences of DFT's forces, less the potential's estimate of their anharmonic error. A solute X has the chemical potential of X(H₂O)₁₂, less that of (H₂O)₁₂ at a twelfth of the liquid's concentration. One minimum so stands for the liquid's many arrangements. Bound waters may come off as it relaxes, which leaves more than 12 outer ones, and those further ones are subtracted at water's own chemical potential. The solute's conformation isn't searched again among the waters, so it may keep an inner hydrogen bond that they would really open. A free ligand, or an ion with only water's ligands, usually has the mean of two or three independent searches. Any CCSD(T) value with outer waters is ωB97M-V's, plus what CCSD(T) changes in the reaction without them, in which each proton is for this counted as H₃O⁺ less H₂O. There is none if a species has another form among the waters.", "free_energies": "All methods share the terms for nuclear motion: a rigid rotor with B3LYP-D4's unscaled harmonic vibrations, from differences of its forces, with Grimme's free-rotor entropy for modes under about 100 cm⁻¹. Small imaginary wavenumbers, which waters' nearly free turns often give, count as real. The terms include the spin's multiplicity and the symmetry number, which for a complex and its clusters is that of its donors on the nearest ideal polyhedron, halved if it's chiral and its ligand isn't. A linear complex has the whole molecule's, if that is larger. Other forms, conformers and orbital degeneracy aren't counted. Solutes are at 1 mol/L, and water is the pure liquid.", "energies": "Final energies are single points by PySCF, in the def2-TZVPD basis with density fitting, in SMD's continuum of water at 25 °C, with SMD18's radii for Br and I and at least 2 Å for each metal. Elements past Kr have def2's scalar-relativistic core potentials, and there is no other relativity, no spin–orbit coupling and no counterpoise correction. The second continuum is C-PCM, with 1.2 times the van der Waals radii (1.32 Å for H, and at least 2.4 Å for metals) and no surface tensions. The values in a vacuum are on the same structures. There most ions with two or more negative charges don't bind their last electrons, which only the basis holds in. CCSD(T) is a composite estimate of its basis limit in a vacuum, with ωB97M-V's solvation energy added: Hartree–Fock in quadruple zeta, MP2's correlation extrapolated from triple and quadruple zeta (both by PySCF), and Psi4's DLPNO-CCSD(T) less its local MP2 in triple zeta, with its normal cut-offs, but for a tight one on pairs and looser ones on triples. The bases are jun-cc-pV(n+d)Z for H, B to F and Al to Cl, cc-pwCVnZ for the d block, and aug-cc-pwCVnZ less its highest diffuse shell for the heavier p block, with core potentials from Cu on. The d block's outer cores and the heavier p block's d shells are correlated, and other cores are frozen. On 14 small reactions of ours, the local approximation was 0.014 eV (0.6% of their mean size) from canonical CCSD(T) on average, and at most 0.04 eV (3%), and bound every complex a little too weakly.", "water": "With outer waters, a water molecule's chemical potential is the step from (H₂O)₁₂ to (H₂O)₁₃, by the means of about 16 searches of each. Without them, it's that of one molecule in the continuum, at 55.34 mol/L.", "properties": "Charges, spins and Wiberg's bond orders are of ωB97M-V's orbitals in SMD, in intrinsic atomic orbitals that are built on the free atoms' Hartree–Fock orbitals. The frontier levels are that calculation's too, where the lowest empty one is often a diffuse state, and the dipole is about the centre of mass.", "tests": "Of 464 species that were searched again with twice the starts, 13 came out over 14 kJ/mol lower with outer waters, which is 2.5 powers of ten in a constant, and 13 as much higher. The largest fall was 25 kJ/mol. Of 925 searches of outer waters on ions that had several, 1 ended over 25 kJ/mol above their middle one, or the lower of two. Such a stray is left out, but wouldn't be noticed in a complex with a ligand, which nearly always has only one. In 189 reactions with no outer waters, ωB97M-V/def2-QZVPPD was 2.9 kJ/mol from the main method on average (4.2% of their free energies' mean size). In 189 reactions with no outer waters, ωB97M-V by Psi4 was 0.9 kJ/mol from the main method on average (1.3% of their free energies' mean size).", "runs": "The runs below include those on rival forms, whose warnings needn't apply to the forms that are used."}, "results": [{"model": "with 12 outer waters", "equation": "[In(H₂O)₆]³⁺ + C₂H₃O₃⁻ ⇌ [In(C₂H₃O₃)(H₂O)₄]²⁺ + 2 H₂O", "known_error": "Against 553 binding constants that were measured, or follow from measured constants, ωB97M-V's values with 12 outer waters were 2.5 powers of ten off on average (50% of their mean size), with a mean error of +1.8. The other methods' average misses were: PBE0-D3(BJ) 3.3, r²SCAN-D4 2.9, CCSD(T) 2.5 (on 131). Between like-charged cases that differ only in the ion or the ligand, the 2741 changes were off by 67% of their measured mean size, and 92% of the 1754 of a power of ten or more had the right sign. Within one oxidation state, the 2708 changes were off by 67% of their measured mean size, and 92% of the 1736 of a power of ten or more had the right sign. The check of ωB97M-V, whose marks were 2 powers of ten, 50% and 85%, was missed. For the 172 with a ligand that we class, like this one, as binding by two donors, the mean error was +2.3, with a standard deviation of 1.8. For the 51 with this case's charges, the mean error was +0.3, with a standard deviation of 2.1. For the 17 with this ion, the mean error was +0.4, with a standard deviation of 2.4. For the 6 with this ligand, the mean error was +3.6, with a standard deviation of 1.6.", "scatter": "Independent searches of one solute's outer waters scatter by about 6 kJ/mol, which here is a standard deviation of about 1.4 in the value.", "log₁₀ K of binding": {"ωB97M-V": 4.1, "PBE0-D3(BJ)": 5.6, "r²SCAN-D4": 4.7, "CCSD(T)": 6.0}, "agreement": "The 4 methods agree in sign, and span 1.9, or 46% of ωB97M-V's value. They share the structures and the model of the water, whose errors aren't in that spread."}, {"model": "with no outer waters", "equation": "[In(H₂O)₆]³⁺ + C₂H₃O₃⁻ ⇌ [In(C₂H₃O₃)(H₂O)₄]²⁺ + 2 H₂O", "known_error": "Against 553 binding constants that were measured, or follow from measured constants, ωB97M-V's values with no outer waters were 9.3 powers of ten off on average (185% of their mean size), with a mean error of +9.3. The other methods' average misses were: PBE0-D3(BJ) 10.0, r²SCAN-D4 10.1, LC-ωPBE-D3(BJ) 10.4, CCSD(T) 9.1 (on 188). Between like-charged cases that differ only in the ion or the ligand, the 2741 changes were off by 121% of their measured mean size, and 93% of the 1754 of a power of ten or more had the right sign. Within one oxidation state, the 2708 changes were off by 120% of their measured mean size, and 93% of the 1736 of a power of ten or more had the right sign. The check of ωB97M-V, whose marks were 2 powers of ten, 50% and 85%, was missed. For the 172 with a ligand that we class, like this one, as binding by two donors, the mean error was +9.8, with a standard deviation of 4.6. For the 51 with this case's charges, the mean error was +10.5, with a standard deviation of 5.4. For the 17 with this ion, the mean error was +11.2, with a standard deviation of 5.1. For the 6 with this ligand, the mean error was +5.4, with a standard deviation of 1.6.", "log₁₀ K of binding": {"ωB97M-V": 10.0, "PBE0-D3(BJ)": 9.9, "r²SCAN-D4": 9.8, "LC-ωPBE-D3(BJ)": 10.4, "CCSD(T)": 11.9}, "agreement": "The 5 methods agree in sign, and span 2.1, or 21% of ωB97M-V's value. They share the structures and the model of the water, whose errors aren't in that spread.", "in_another_continuum": {"ωB97M-V in C-PCM": 15.9}}], "free_energy's_parts_kJ_per_mol": {"ωB97M-V energy in a vacuum": -1142.9, "ωB97M-V SMD solvation": 1101.0, "B3LYP-D4 nuclear motion, with spin and symmetry": -15.3, "total with no outer waters": -57.2, "ωB97M-V change to the model with outer waters": 33.8, "total with 12 outer waters": -23.4}, "species": [{"species": "[In(H₂O)₆]³⁺", "spin": "singlet", "coordination_number": 6, "shape": "octahedral", "bonds_to_the_centre": [{"donor": "H₂O", "B3LYP-D4_lengths_Å": [2.191, 2.192, 2.193, 2.193, 2.197, 2.199], "ωB97M-V_bond_orders": [0.33, 0.33, 0.33, 0.33, 0.33, 0.33]}], "ωB97M-V_charges_e": {"In": 1.79, "H₂O, on average": 0.2}, "most_positive_proton": {"on": "O", "ωB97M-V_charge_e": 0.451, "B3LYP-D4_bond_length_Å": 0.974}, "ωB97M-V_levels_eV": {"highest filled": -13.05, "lowest empty": -0.287}, "ωB97M-V_dipole_D": 6.04, "ωB97M-V_SMD_solvation_energy_kJ_per_mol": -1974.4, "CCSD_T1_diagnostic": 0.0109, "B3LYP-D4_zero_point_energy_kJ_per_mol": 389.9, "symmetry_number": 24, "searched": {"relaxations by the learned potential": 264, "constitutions ranked by DFT": 9, "forms that DFT began to relax": 6}, "other_forms": [{"form": "[In(H₂O)₇]³⁺", "spin": "singlet", "shape": "capped trigonal prismatic", "donors": {"H₂O": 7}, "free_energy_above_it_with_no_outer_waters_kJ_per_mol": {"ωB97M-V": 15.3, "PBE0-D3(BJ)": 21.7, "r²SCAN-D4": 11.4, "LC-ωPBE-D3(BJ)": 23.9}}, {"form": "[In(H₂O)₈]³⁺", "spin": "singlet", "shape": "square antiprismatic", "donors": {"H₂O": 8}, "free_energy_above_it_with_no_outer_waters_kJ_per_mol": {"ωB97M-V": 23.5, "PBE0-D3(BJ)": 35.5, "r²SCAN-D4": 18.6, "LC-ωPBE-D3(BJ)": 40.1}}], "forms_compared_with_outer_waters": {"about": "Each is from its own search, and as DFT left it. Their free energies are by ωB97M-V and the learned potential's vibrations, and are unsure by about 10 kJ/mol. ", "forms": [{"form": "[In(H₂O)₆]³⁺", "spin": "singlet", "shape": "octahedral", "donors": {"H₂O": 6}, "free_energy_kJ_per_mol": 0}, {"form": "[In(H₂O)₈]³⁺", "spin": "singlet", "shape": "dodecahedral", "donors": {"H₂O": 8}}]}, "its_clusters_with_outer_waters": [{"hydrogen_bonds_given_to_the_outer_waters": 12, "hydrogen_bonds_taken_from_them": 3, "ωB97M-V_charge_on_them_e": 0.91, "B3LYP-D4_bonds_to_the_centre_Å": {"H₂O": [2.196, 2.199, 2.2, 2.203, 2.204, 2.215]}, "ωB97M-V_chemical_potential_less_that_with_no_outer_waters_kJ_per_mol": -68.6}, {"hydrogen_bonds_given_to_the_outer_waters": 12, "hydrogen_bonds_taken_from_them": 2, "ωB97M-V_charge_on_them_e": 0.98, "B3LYP-D4_bonds_to_the_centre_Å": {"H₂O": [2.168, 2.185, 2.198, 2.198, 2.219, 2.233]}, "ωB97M-V_chemical_potential_less_that_with_no_outer_waters_kJ_per_mol": -74.7}]}, {"species": "C₂H₃O₃⁻", "spin": "singlet", "the_ligands'_movable_protons_are_on": {"alcohol O": 1}, "most_positive_proton": {"on": "O", "ωB97M-V_charge_e": 0.384, "B3LYP-D4_bond_length_Å": 0.979}, "ωB97M-V_most_negative_donor's_charge_e": -0.77, "ωB97M-V_levels_eV": {"highest filled": -9.663, "lowest empty": 1.121}, "ωB97M-V_dipole_D": 4.49, "ωB97M-V_SMD_solvation_energy_kJ_per_mol": -275.6, "CCSD_T1_diagnostic": 0.0161, "B3LYP-D4_zero_point_energy_kJ_per_mol": 140.9, "symmetry_number": 1, "searched": {"relaxations by the learned potential": 132, "constitutions ranked by DFT": 2, "forms that DFT began to relax": 1}, "its_clusters_with_outer_waters": [{"hydrogen_bonds_given_to_the_outer_waters": 0, "hydrogen_bonds_taken_from_them": 6, "ωB97M-V_charge_on_them_e": -0.37, "ωB97M-V_chemical_potential_less_that_with_no_outer_waters_kJ_per_mol": -4.8}, {"hydrogen_bonds_given_to_the_outer_waters": 1, "hydrogen_bonds_taken_from_them": 5, "ωB97M-V_charge_on_them_e": -0.29, "ωB97M-V_chemical_potential_less_that_with_no_outer_waters_kJ_per_mol": 5.3}, {"hydrogen_bonds_given_to_the_outer_waters": 1, "hydrogen_bonds_taken_from_them": 6, "ωB97M-V_charge_on_them_e": -0.34, "ωB97M-V_chemical_potential_less_that_with_no_outer_waters_kJ_per_mol": 8.6}]}, {"species": "[In(C₂H₃O₃)(H₂O)₄]²⁺", "spin": "singlet", "coordination_number": 6, "shape": "octahedral", "opposite_each_other": ["H₂O and H₂O", "H₂O and alcohol OH of C₂H₃O₃", "H₂O and carboxyl O of C₂H₃O₃"], "bonds_to_the_centre": [{"donor": "carboxyl O of C₂H₃O₃", "B3LYP-D4_lengths_Å": [2.117], "ωB97M-V_bond_orders": [0.42]}, {"donor": "alcohol OH of C₂H₃O₃", "B3LYP-D4_lengths_Å": [2.234], "ωB97M-V_bond_orders": [0.29]}, {"donor": "H₂O", "B3LYP-D4_lengths_Å": [2.191, 2.194, 2.214, 2.215], "ωB97M-V_bond_orders": [0.33, 0.32, 0.31, 0.31]}], "ωB97M-V_charges_e": {"In": 1.72, "C₂H₃O₃": -0.51, "H₂O, on average": 0.2}, "the_ligands'_movable_protons_are_on": {"alcohol O, bound to the centre": 1}, "most_positive_proton": {"on": "O", "ωB97M-V_charge_e": 0.451, "B3LYP-D4_bond_length_Å": 0.975}, "ωB97M-V_levels_eV": {"highest filled": -10.601, "lowest empty": -0.102}, "ωB97M-V_dipole_D": 21.71, "ωB97M-V_SMD_solvation_energy_kJ_per_mol": -1087.4, "CCSD_T1_diagnostic": 0.0142, "B3LYP-D4_zero_point_energy_kJ_per_mol": 407.4, "symmetry_number": 1, "searched": {"relaxations by the learned potential": 176, "constitutions ranked by DFT": 32, "forms that DFT began to relax": 9}, "other_forms": [{"form": "[In(C₂H₃O₃)(H₂O)₅]²⁺", "spin": "singlet", "shape": "pentagonal bipyramidal", "donors": {"carboxyl O of C₂H₃O₃": 2, "H₂O": 5}, "the_ligands'_movable_protons_are_on": {"alcohol O": 1}, "free_energy_above_it_with_no_outer_waters_kJ_per_mol": {"ωB97M-V": -0.6, "PBE0-D3(BJ)": 5.4, "r²SCAN-D4": -4.9, "LC-ωPBE-D3(BJ)": 9.0}}, {"form": "[In(C₂H₃O₃)(H₂O)₆]²⁺", "spin": "singlet", "shape": "dodecahedral", "donors": {"alcohol OH of C₂H₃O₃": 1, "carboxyl O of C₂H₃O₃": 1, "H₂O": 6}, "the_ligands'_movable_protons_are_on": {"alcohol O, bound to the centre": 1}, "free_energy_above_it_with_no_outer_waters_kJ_per_mol": {"ωB97M-V": 20.3, "PBE0-D3(BJ)": 32.5, "r²SCAN-D4": 15.8, "LC-ωPBE-D3(BJ)": 36.6}}], "B3LYP-D4_harmonic_wavenumbers_cm⁻¹": "42i 34 58 62 69 87 95 99 105 110 122 128 140 148 234 273 310 338 363 369 388 449 464 486 494 511 554 576 664 672 681 694 716 919 1000 1046 1189 1268 1347 1393 1435 1575 1576 1582 1586 1679 3082 3149 3710 3713 3715 3717 3748 3782 3787 3788 3789", "B3LYP-D4_atoms_Å": "In 0.000 0.000 0.000; O 0.170 -1.698 1.442; C -0.874 -1.743 2.428; C -1.965 -0.718 2.126; O -1.777 0.107 1.146; O -2.973 -0.717 2.832; H -1.325 -2.745 2.439; H -0.460 -1.519 3.422; O 1.964 -0.572 -0.792; O -1.012 -1.219 -1.549; O -0.346 1.702 -1.335; O 1.109 1.361 1.349; H 0.547 1.995 1.829; H -1.613 -1.896 -1.191; H 2.093 -1.531 -0.904; H 0.326 2.406 -1.298; H 1.818 1.886 0.938; H -0.461 1.481 -2.277; H 1.041 -1.868 1.840; H -0.422 -1.683 -2.169; H 2.193 -0.167 -1.649", "forms_compared_with_outer_waters": {"about": "Each is from its own search, and as DFT left it. Their free energies are by ωB97M-V and the learned potential's vibrations, and are unsure by about 10 kJ/mol. ", "forms": [{"form": "[In(C₂H₃O₃)(H₂O)₄]²⁺", "spin": "singlet", "shape": "octahedral", "donors": {"alcohol OH of C₂H₃O₃": 1, "carboxyl O of C₂H₃O₃": 1, "H₂O": 4}, "the_ligands'_movable_protons_are_on": {"alcohol O, bound to the centre": 1}, "free_energy_kJ_per_mol": 0}, {"form": "[In(C₂H₃O₃)(H₂O)₅]²⁺", "spin": "singlet", "shape": "octahedral", "donors": {"carboxyl O of C₂H₃O₃": 1, "H₂O": 5}, "the_ligands'_movable_protons_are_on": {"alcohol O": 1}, "free_energy_kJ_per_mol": 7}, {"form": "[In(C₂H₃O₃)(H₂O)₆]²⁺", "spin": "singlet", "shape": "capped trigonal prismatic", "donors": {"carboxyl O of C₂H₃O₃": 1, "H₂O": 6}, "the_ligands'_movable_protons_are_on": {"alcohol O": 1}, "free_energy_kJ_per_mol": 24}]}, "its_clusters_with_outer_waters": [{"hydrogen_bonds_given_to_the_outer_waters": 9, "hydrogen_bonds_taken_from_them": 3, "ωB97M-V_charge_on_them_e": 0.74, "B3LYP-D4_bonds_to_the_centre_Å": {"carboxyl O of C₂H₃O₃": [2.153], "alcohol OH of C₂H₃O₃": [2.196], "H₂O": [2.189, 2.201, 2.209, 2.215]}, "ωB97M-V_chemical_potential_less_that_with_no_outer_waters_kJ_per_mol": -52.9}], "the_first_cluster's_B3LYP-D4_atoms_Å": "In 0.000 0.000 0.000; O 0.990 -0.876 1.753; C 0.115 -1.487 2.695; C -1.349 -1.162 2.399; O -1.620 -0.498 1.328; O -2.206 -1.554 3.199; H 0.228 -2.582 2.669; H 0.346 -1.132 3.712; O 1.903 0.254 -1.105; O -0.226 -1.978 -0.939; O -1.232 0.890 -1.604; O 0.239 2.010 0.833; H 0.155 2.695 0.125; H -1.104 -2.149 -1.408; H 2.088 -0.580 -1.628; H -1.098 1.875 -1.606; H 1.117 2.151 1.306; H -0.919 0.584 -2.503; H 1.875 -1.380 1.645; H 0.518 -2.116 -1.589; H 1.842 0.990 -1.782; O 1.159 -1.899 -4.928; H 1.761 -1.657 -5.650; H 0.636 -2.639 -5.275; O 0.530 -4.308 0.455; H 0.138 -3.507 0.043; H 0.000 -5.048 0.122; O 4.041 0.536 0.612; H 4.869 0.815 0.193; H 3.369 0.498 -0.108; O 3.018 -3.867 -0.562; H 2.149 -4.194 -0.213; H 3.600 -4.640 -0.607; O -2.557 -2.469 -2.034; H -2.522 -2.573 -2.998; H -3.108 -1.660 -1.878; O 2.521 2.254 2.131; H 2.891 3.149 2.148; H 3.176 1.706 1.635; O 1.545 2.089 -3.002; H 2.280 2.360 -3.573; H 0.950 1.525 -3.554; O 2.024 -2.068 -2.340; H 1.905 -2.184 -3.307; H 2.519 -2.822 -1.947; O -3.830 -0.136 -1.424; H -2.993 0.374 -1.474; H -4.400 0.240 -2.112; O 3.281 -1.985 1.466; H 3.755 -1.186 1.142; H 3.291 -2.634 0.724; O -0.265 0.311 -4.035; H -0.853 0.573 -4.760; H 0.193 -0.508 -4.345; O -0.257 3.398 -1.440; H -0.590 4.281 -1.659; H 0.457 3.184 -2.085"}], "run_times": ["a search by a learned potential (OrbMol-v2, with a cheap continuum), with single points by B3LYP-D4 in C-PCM water in PySCF, 3 runs (3 to 25 atoms): 18 to 179 s each on 8 vCPUs (AMD EPYC).", "relaxation of the likeliest forms by B3LYP-D4 in C-PCM water, in PySCF, 3 runs (19 to 27 atoms): 99 to 1,014 s each on 8 vCPUs (AMD EPYC, Intel Xeon).", "a search by a learned potential (OrbMol-v2, with a cheap continuum), with single points and forces by B3LYP-D4 in C-PCM water in PySCF, 2 runs (25 to 27 atoms): 411 to 876 s each on 8 vCPUs (AMD EPYC).", "relaxation of the likeliest forms by B3LYP-D4 in C-PCM water, in PySCF, 2 runs (3 to 8 atoms): 17 to 38 s each on 4 vCPUs (AMD EPYC).", "vibrations by B3LYP-D4 in C-PCM water, in PySCF, 2 runs (3 to 8 atoms): 5 to 54 s each on 4 vCPUs (AMD EPYC, Intel Xeon).", "def2-TZVPD single points in PySCF, in four functionals in SMD water, and in ωB97M-V also in C-PCM and a vacuum, 10 runs (3 to 27 atoms): 11 to 970 s each on 4 vCPUs (AMD EPYC, Intel Xeon).", "vibrations by B3LYP-D4 in C-PCM water, in PySCF, 6 runs (19 to 27 atoms): 238 to 1,296 s each on 16 vCPUs (AMD EPYC, Intel Xeon).", "a search of outer waters by a learned potential (OrbMol-v2, with a cheap continuum), 10 runs (44 to 63 atoms): 566 to 1,472 s each on 32 vCPUs (AMD EPYC, Intel Xeon).", "relaxation with outer waters by B3LYP-D4 in C-PCM water, in PySCF, 9 runs (44 to 61 atoms): 352 to 1,708 s each on 16 vCPUs (AMD EPYC, Intel Xeon).", "def2-TZVPD single points in PySCF, in three functionals in SMD water, 5 runs (44 to 55 atoms): 666 to 1,727 s each on 16 vCPUs (AMD EPYC).", "def2-TZVPD single points in PySCF, in three functionals in SMD water, 5 runs (57 to 63 atoms): 703 to 1,295 s each on 32 vCPUs (AMD EPYC, Intel Xeon).", "vibrations with outer waters by B3LYP-D4 in C-PCM water, in PySCF, 10 runs (44 to 57 atoms): 1,260 to 2,499 s each on 32 vCPUs (AMD EPYC, Intel Xeon).", "relaxation with outer waters by B3LYP-D4 in C-PCM water, in PySCF (63 atoms): 1,358 s on 32 vCPUs (AMD EPYC)."]}